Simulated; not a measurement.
{"formula": "ErCuS2", "space_group": "Pnma", "property": "orbital make-up of the electronic states", "method": {"name": "r²SCAN, with Löwdin's projections of the states", "program": "our DFT code", "known_error": "In our tests on 61 crystals, our DFT code and VASP agreed within 0.05 eV on a centre and 1 point on a share nine times in ten, but another choice of orbitals often changes a share by 10 to 60% of itself, and typically moves a centre by 0.1 eV, or by 0.3 for an early metal's d and 0.7 for a metal's p."}, "notes": ["Our DFT code projects the states on free atoms' orbitals, made orthogonal by Löwdin's method, and our own script averages over energy, so counts and shares are approximate.", "A shell's centre is the mean energy of the middle 80% of its filled states, over all its element's atoms, and its marks are the means around their 10% and 90% points. Its count includes its share of the bonds, so a formally empty shell has one too.", "Energies are from the valence-band top, and states are counted down to −12 eV, or −17 for Er 5d and S 3p. A shell may have gaps between its marks, so its centre is a mean and needn't be a level. Weight in a distant band can pull a mark far out, and the centre too.", "The shares of the highest filled and the lowest empty state are means over any states that are degenerate with them. Those within 0.3 eV can differ, since a flatter band nearby can outweigh that state.", "The rest of the states lies in shells that aren't named, such as most elements' outer s, or in no orbital, as between the atoms. Most metals' empty p shells aren't projected on, so their neighbours' counts and shares take in part of that weight.", "The d shell of Er is wide enough to take in part of the neighbours' states, so its weight in the filled states can be too high.", "The remaining notes are on the crystal's structure and ground state.", "Er is calculated as trivalent, with its 4f electrons held in the core, so their moment and levels are left out. Its PAW file is pslibrary's, regenerated with an added f projector that was set by agreement with VASP.", "r²SCAN puts Cu's and Ag's filled d levels too high, so such a compound's gap is typically 0.6 to 1.1 eV too narrow, and can close."], "structure": {"cell": {"a": 13.278, "b": 3.911, "c": 6.214}, "sites": [["Er", "4c", 0.1341, 0.25, 0.0003], ["Cu", "4c", 0.4556, 0.25, 0.1215], ["S", "4c", 0.2956, 0.25, 0.2595], ["S", "4c", 0.4603, 0.25, 0.744]], "relaxed_in": "r²SCAN", "starting_structure": "a measured one from the Crystallography Open Database"}, "values": {"filled_shells": {"Er 5d": {"electrons_per_atom": 1.9, "centre_eV": null, "lower_mark_eV": null, "upper_mark_eV": -1.0}, "Cu 3d": {"electrons_per_atom": 9.7, "centre_eV": -1.85, "lower_mark_eV": -3.7, "upper_mark_eV": -0.6}, "S 3p": {"electrons_per_atom": 4.8, "centre_eV": -3.31, "lower_mark_eV": -5.2, "upper_mark_eV": -0.8}}, "shares_within_0.3_eV_of_the_valence_band_top_percent": {"S 3p": 50, "Cu 3d": 44, "Er 5d": 3, "the rest": 2}, "shares_within_0.3_eV_of_the_conduction_band_bottom_percent": {"Er 5d": 66, "S 3p": 9, "Cu 3d": 7, "the rest": 18}, "shares_of_the_highest_filled_state_percent": {"S 3p": 55, "Cu 3d": 43, "Er 5d": 1, "the rest": 1}, "shares_of_the_lowest_empty_state_percent": {"Er 5d": 66, "S 3p": 8, "Cu 3d": 6, "the rest": 20}}, "ground_state": {"method": "r²SCAN", "program": "our DFT code", "energy_above_hull_meV_per_atom": 0, "magnetic_order_without_4f_moments": "none"}, "notes_on_the_results": {"notes": ["Part of Er 5d lies far down, among the s bands, which pull its lower mark down to −12.8 eV, and can pull its centre too, which comes out at −4.28 eV, so neither is given as a value."]}, "run_times": {"this_property": ["Our DFT code, r²SCAN single point with density of states (16 atoms, 84 k-points, 630-point k-mesh for the density of states): 30 s on 16 vCPUs (AMD EPYC)."]}}